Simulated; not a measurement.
{"formula": "Sc2Ni", "space_group": "Fd-3m", "property": "surface energy and work function", "of": {"face": "(1 1 1)", "terminations": ["3 Sc, with Ni at 0.90 Å beneath it as cut", "Ni, with 3 Sc at 0.42 Å beneath it as cut"]}, "method": {"name": "r²SCAN on a slab", "program": "dft", "known_error": "In our r²SCAN tests, work functions were 0.2 eV too low on average and up to 0.7 (37 faces of 16 crystals), and five elements' mean surface energies within 21% of measurement; compounds' are untested."}, "notes": ["The slab has no spin, so any moment that Ni would take up at the face is left out.", "The surface stress is rough: in our test on one face of a metal, it went from 0.8 to 1.9 N/m with the mesh and the thickness.", "The cut breaks 23.8 Sc–Ni (2.62 to 3.12 Å), 23.8 Sc–Sc (3.12 to 3.21 Å) and 9.5 Ni–Ni (2.89 Å) bonds per nm², for the two new faces together.", "The slab's two sides differ, so its energy and stress are their means, and any pair of numbers is in the order of the terminations.", "The slab is bare and stoichiometric. A learned potential (PET-OMat) chose its cut and starting positions, from which r²SCAN relaxed it, with its middle held. A reconstruction may have been missed, and no other thickness was tried.", "The remaining notes are on the crystal's structure and ground state.", "A real form can lie above another if it is made at high pressure or temperature. DFT can also misrank two forms, as r²SCAN puts rutile above anatase, and hcp Co above bcc."], "caution": "The crystal's structure or ground state is in some doubt; see the notes after the results.", "values": {"mean_surface_energy_J_per_m2": 1.43, "work_function_eV": [3.05, 3.41], "mean_tensile_surface_stress_averaged_over_directions_N_per_m": 1.5, "outer_atoms_move_out_from_slab_middle_A": [{"Sc": -0.09}, {"Ni": -0.35}]}, "structure": {"origin_choice": 2, "cell": {"a": 12.063}, "sites": [["Sc", "16c", 0, 0, 0], ["Sc", "48f", 0.4389, 0.125, 0.125], ["Ni", "32e", 0.2097, 0.2097, 0.2097]], "relaxed_in": "r²SCAN", "starting_structure": "a calculated one from the Materials Project", "slab": {"atoms": 48, "thickness_A": 13.9, "surface_cell": {"a": 8.53, "b": 8.53, "gamma": 120.0}}}, "ground_state": {"method": "r²SCAN", "program": "dft", "energy_above_hull_meV_per_atom": 16, "magnetic_order": "none"}, "notes_on_the_results": {"notes": ["Another cut of this face gives 1.47 J/m², as the mean of its two sides.", "Another cut of this face gives 1.52 J/m².", "The remaining notes are on the crystal's structure and ground state.", "The crystal lies 16 meV per atom above another structure of this formula, one built by analogy with a form of Sc₂Pt, in space group Pnma."]}, "run_times": {"this_property": ["The learned potential PET-OMat, first guess at the structure, which DFT may not use (24 atoms): 8 s on 4 vCPUs (AMD EPYC).", "The learned potential PET-OMat, screening and relaxations of candidate slabs, 4 runs: from 81 s (at most 112 atoms, 1 face) to 3.9 min (at most 112 atoms, 6 faces) on 16 vCPUs, summing to 9.5 min.", "r²SCAN relaxation in a fixed cell, 7 runs (cell with vacuum): from 66 s (48 atoms, 25 k-points, 6 steps) to 7.7 min (96 atoms, 15 k-points, 13 steps) on 16 vCPUs (AMD EPYC), summing to 29 min.", "r²SCAN single point, 12 runs: from 50 s (24 atoms, 539 k-points) to 5.1 min (96 atoms, 28 k-points, cell with vacuum) on 16 vCPUs (AMD EPYC), summing to 30 min.", "Together these used 18 vCPU-hours.", "These runs were for 7 cuts of its faces together."]}}